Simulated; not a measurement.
{"formula": "Sr4Sb2O", "space_group": "P2_1/m", "property": "electric field gradients and quadrupole couplings", "method": {"name": "r²SCAN+rVV10", "program": "dft", "known_error": "In our tests on 74 crystals, 83 quadrupole couplings of various elements lay typically 10% from the measured ones, and within 25% four times in five, though small ones can be far off."}, "notes": ["The gradients are for atoms at rest. Vzz is the tensor's principal value of largest size. A coupling is the size of eQVzz/h, for the isotope's tabulated quadrupole moment Q (Stone, IAEA, INDC(NDS)-0833, 2021). A site's number counts its element's sites in the structure's order.", "Spin–orbit coupling is left out, which can move the gradients at and beside Sb. In our tests it moved some heavy elements' by next to nothing, and Bi's in Bi₂Se₃ by over half.", "The remaining notes are on the crystal's structure and ground state.", "Without spin–orbit coupling, a narrow gap in r²SCAN+rVV10 of a compound of Sb, Te, Hg or Tl can be too wide as well as too narrow."], "caution": "Some of these results are doubtful; see the notes after them.", "structure": {"cell": {"a": 6.962, "b": 7.236, "c": 9.708, "beta": 110.56}, "sites": [["Sr", "2e", 0.0701, 0.25, 0.3486], ["Sr", "2e", 0.1232, 0.25, 0.9486], ["Sr", "4f", 0.5049, 0.0077, 0.2658], ["Sb", "2e", 0.6951, 0.25, 0.0362], ["Sb", "2e", 0.7979, 0.25, 0.5806], ["O", "2e", 0.28, 0.25, 0.2082]], "relaxed_in": "r²SCAN+rVV10", "starting_structure": "a calculated one from the Alexandria database"}, "values": {"sites": {"Sr1": {"Vzz_1e21_V_per_m2": -13.8, "asymmetry": 0.06, "isotope": "87Sr", "quadrupole_coupling_size_MHz": 102, "highest_NQR_line_MHz": 16.9}, "Sr2": {"Vzz_1e21_V_per_m2": -10.3, "asymmetry": 0.42, "isotope": "87Sr", "quadrupole_coupling_size_MHz": 76.0, "highest_NQR_line_MHz": 12.5}, "Sr3": {"Vzz_1e21_V_per_m2": -1.98, "asymmetry": 0.42, "isotope": "87Sr", "quadrupole_coupling_size_MHz": 14.6, "highest_NQR_line_MHz": 2.4}, "Sb1": {"Vzz_1e21_V_per_m2": 6.45, "asymmetry": 0.9, "Vzz_axis": "along b", "isotope": "121Sb", "quadrupole_coupling_size_MHz": 84.6, "highest_NQR_line_MHz": 22.7}, "Sb2": {"Vzz_1e21_V_per_m2": -12.0, "asymmetry": 0.7, "Vzz_axis": "along c", "isotope": "121Sb", "quadrupole_coupling_size_MHz": 157, "highest_NQR_line_MHz": 43.7}, "O": {"Vzz_1e21_V_per_m2": -0.82, "asymmetry": 0.11, "isotope": "17O", "quadrupole_coupling_size_MHz": 0.507, "highest_NQR_line_MHz": 0.152}}}, "ground_state": {"method": "r²SCAN+rVV10", "program": "dft", "energy_above_hull_meV_per_atom": 105, "magnetic_order": "none"}, "notes_on_the_results": {"notes": ["By Löwdin's projections, Sb1's p orbital along the axis of Vzz holds 1.32 electrons, and the two across it 1.34 each on average; Sb2's p orbital along the axis of Vzz holds 1.40 electrons, and the two across it 1.33 each on average. These counts move charge from anions to cations, so they compare only between sites with like neighbours, and to about 0.03 electron. In our tests an imbalance of under 0.2 electron followed the gradient poorly.", "Where the asymmetry is near 1, Vzz's sign and axis say little.", "The remaining notes are on the crystal's structure and ground state.", "The crystal lies 105 meV per atom above another structure of this formula, one from the Materials Project in space group I4/mmm."]}, "run_times": {"this_property": ["r²SCAN+rVV10 single point with electric field gradients (14 atoms, 90 k-points): 26 s on 16 vCPUs (Intel Xeon).", "r²SCAN+rVV10 single point (14 atoms, 90 k-points): 26 s on 16 vCPUs (Intel Xeon).", "Together these used 14 vCPU-minutes."]}}